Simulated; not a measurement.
{"formula": "La2O3", "space_group": "P-3m1", "property": "a dopant's or impurity's charge states, levels and formation energy", "of": {"defect": "interstitial Ta"}, "series": ["Guests between the atoms in La2O3 (P-3m1)", "Ta between the atoms in different crystals"], "results": {"r²SCAN": {"method": {"name": "r²SCAN supercell at one k-point, searched from several starting structures in PBEsol, corrected for its size, and set against HSE06's band edges, with the energies of the states that are stable or nearly so from a larger supercell of 120 atoms", "program": "VASP 6.6.1 for the supercells and the alignment of the band edges, and our DFT code for the host's permittivities, gap in HSE06 and competing phases, with our own scripts for the search, the relaxations and the size correction", "known_error": "As it's run here, against 10 measured levels of interstitials (all in Si or Ge), this method was 0.08 eV off on average, or 7% of the gap (18% at worst), where guessing mid-gap is 27% off. Any that it didn't find in the gap (2) count as at its edge. That passed our mark. As it's run here, against 33 measured levels of 4d and 5d metals on a site (21 in Si or Ge), this method was 0.18 eV off on average, or 14% of the gap (35% at worst), and mostly too high, where guessing mid-gap is 26% off. Any that it didn't find in the gap (5) count as at its edge. That passed our mark. The tests of the method as it's run here weren't blind: the calculation, and our rules for which values count, were refined after results on those cases had been seen, though nothing was fitted to them. Formation energies were checked only for 8 interstitial 3d metals in Si, and were 0.43 eV (16%) from measured ones on average, and mostly too low.", "formation_energies": "They are VASP's, all lowered by 0.22 eV, which is our DFT code's difference from it on single points at a charge of +5, each with its own elements. That is because VASP's PAW files here are lighter. At a charge of +1 the shifted energy still lies about 0.14 eV below our DFT code's."}, "values": {"host_band_gap_in_HSE06_eV": 5.28, "stable_charges": [5, 3, 2, 1, 0, -1], "transition_levels": [{"charges": "+5/+3", "above_valence_band_eV": 3.24, "below_conduction_band_eV": 2.05}, {"charges": "+3/+2", "above_valence_band_eV": 3.62, "below_conduction_band_eV": 1.66}, {"charges": "+2/+1", "above_valence_band_eV": 3.8, "below_conduction_band_eV": 1.49}, {"charges": "+1/0", "above_valence_band_eV": 4.15, "below_conduction_band_eV": 1.14}, {"charges": "0/-1", "above_valence_band_eV": 4.59, "below_conduction_band_eV": 0.7}], "formation_energy_with_fermi_level_at_valence_band_top_eV": {"+5": -12.48, "+4": -9.01, "+3": -6.01, "+2": -2.39, "+1": 1.41, "0": 5.56, "-1": 10.15}, "formation_energy_with_fermi_level_in_mid_gap_eV": 0.73, "growth_for_these_energies": {"favours_the_defect": "most", "chemical_potentials_from_elements_at_0_K_eV": {"Ta": 0.0}, "in_equilibrium_with": ["elemental Ta"]}, "unpaired_electrons": {"+5": 0, "+3": 2, "+2": null, "+1": 0, "0": 1, "-1": 0}}, "bader_charges": {"method": "Bader's partition of r²SCAN's density in our DFT code, on VASP's structures and spins, in units of e. They are usually much smaller than formal charges.", "by_the_cell's_charge": {"+5": {"guest": 2.96, "nearest_neighbours": [{"element": "O", "count": 6, "mean_charge": -1.33, "in_the_perfect_crystal": -1.37}]}, "+3": {"guest": 2.25, "nearest_neighbours": [{"element": "O", "count": 7, "mean_charge": -1.35, "in_the_perfect_crystal": -1.38}]}, "+2": {"guest": 1.76, "nearest_neighbours": [{"element": "O", "count": 6, "mean_charge": -1.37, "in_the_perfect_crystal": -1.37}]}, "+1": {"guest": 1.75, "nearest_neighbours": [{"element": "O", "count": 7, "mean_charge": -1.37, "in_the_perfect_crystal": -1.38}]}, "0": {"guest": 1.33, "nearest_neighbours": [{"element": "O", "count": 6, "mean_charge": -1.37, "in_the_perfect_crystal": -1.37}]}, "−1": {"guest": 1.09, "nearest_neighbours": [{"element": "O", "count": 6, "mean_charge": -1.38, "in_the_perfect_crystal": -1.37}]}}}, "second_code": {"method": "Our DFT code repeated the stable states in r²SCAN as single points on VASP's structures and spins, with its own PAW files and its own energies of the elements. It then searched each for a lower electronic state, with the spin free and the atoms held. The structures, the band edges, any change in a larger supercell and any hydrogen-like estimate are taken from the first calculation, so those aren't checked.", "levels_above_valence_band": {"(+5/+3)": {"VASP_eV": 3.24, "dft_eV": 3.28, "difference_as_percent_of_the_gap": 0.9}, "(+3/+2)": {"VASP_eV": 3.62, "dft_eV": 3.66, "difference_as_percent_of_the_gap": 0.6}, "(+2/+1)": {"VASP_eV": 3.8, "dft_eV": 3.81, "difference_as_percent_of_the_gap": 0.3}, "(+1/0)": {"VASP_eV": 4.15, "dft_eV": 4.15, "difference_as_percent_of_the_gap": 0.0}, "(0/−1)": {"VASP_eV": 4.59, "dft_eV": 4.57, "difference_as_percent_of_the_gap": -0.4}}, "formation_energy_from_the_elements_in_mid_gap": {"dft_eV": 0.73, "difference_as_percent": -23.6}, "search_by_charge": {"+5": "It found no state more than 0.05 eV lower.", "+3": "It found no state more than 0.05 eV lower.", "+2": "It found no state more than 0.05 eV lower.", "+1": "It found no state more than 0.05 eV lower.", "0": "It found no state more than 0.05 eV lower.", "−1": "It found no state more than 0.05 eV lower."}}, "g0w0": {"method": "Our DFT code ran G₀W₀ from r²SCAN, without spin–orbit coupling, on the host's own cell, with a k-mesh of 5×5×4, and on the defect's closed shells, with the supercell's 60 sites and one k-point. A closed shell's quasiparticle gives the level with the atoms held, and our own code corrects that for the cell's size, taking its charge as a point. VASP's energy of the relaxation that follows is added where an electron leaves, and subtracted where one arrives. A level that takes several electrons at once is the mean of its steps. These levels weren't converged in the cell's size or checked against measurements, and a d or f level can depend strongly on the functional from which G₀W₀ starts.", "host's_gap_eV": 5.56, "levels": {"(0/−1)": {"r²SCAN's_level_as_percent_of_HSE06's_gap": 87, "G₀W₀'s_level_above_its_valence_band_eV": 4.73, "as_percent_of_its_gap": 85, "steps": [{"from_charge": -1, "to_charge": 0, "G₀W₀'s_level_with_the_atoms_held_eV": 4.18, "r²SCAN's_relaxation_energy_eV": 0.56}]}}}}, "HSE06": {"method": {"name": "HSE06 supercell at one k-point, with the atoms relaxed from where r²SCAN left them after a search in PBEsol, and corrected for its size, with r²SCAN's changes of energy in a larger supercell of 120 atoms", "program": "Our DFT code, after the semilocal runs in VASP 6.6.1, with our own scripts for the search, the relaxations and the size correction", "known_error": "As it's run here, against 9 measured levels of interstitials (all in Si or Ge), this method was 0.13 eV off on average, or 12% of the gap (28% at worst), where guessing mid-gap is 26% off. Any that it didn't find in the gap (2) count as at its edge. That missed our pass mark, since it lacked over a fifth of the levels. It gave no value for 1 more. As it's run here, against 33 measured levels of 4d and 5d metals on a site (21 in Si or Ge), this method was 0.12 eV off on average, or 10% of the gap (32% at worst), and mostly too high, where guessing mid-gap is 26% off. Any that it didn't find in the gap (6) count as at its edge. That passed our mark. The tests of the method as it's run here weren't blind: the calculation, and our rules for which values count, were refined after results on those cases had been seen, though nothing was fitted to them."}, "values": {"host_band_gap_eV": 5.23, "stable_charges": [5, 3, 2, 1, 0, -1], "transition_levels": [{"charges": "+5/+3", "above_valence_band_eV": 3.3, "below_conduction_band_eV": 1.93}, {"charges": "+3/+2", "above_valence_band_eV": 3.67, "below_conduction_band_eV": 1.56}, {"charges": "+2/+1", "above_valence_band_eV": 3.92, "below_conduction_band_eV": 1.31}, {"charges": "+1/0", "above_valence_band_eV": 4.28, "below_conduction_band_eV": 0.95}, {"charges": "0/-1", "above_valence_band_eV": 4.73, "below_conduction_band_eV": 0.5}]}}, "DD-RSH-CAM": {"method": {"name": "DD-RSH-CAM supercell at one k-point, with the atoms relaxed from where r²SCAN left them after a search in PBEsol, and corrected for its size, with r²SCAN's changes of energy in a larger supercell of 120 atoms", "program": "Our DFT code, after the semilocal runs in VASP 6.6.1, with our own scripts for the search, the relaxations and the size correction", "known_error": "As it's run here, against 9 measured levels of interstitials (all in Si or Ge), this method was 0.23 eV off on average, or 20% of the gap (54% at worst), and mostly too high, where guessing mid-gap is 26% off. Any that it didn't find in the gap (2) count as at its edge. That missed our pass mark, since it lacked over a fifth of the levels. It gave no value for 1 more. As it's run here, against 31 measured levels of 4d and 5d metals on a site (21 in Si or Ge), this method was 0.17 eV off on average, or 13% of the gap (32% at worst), and mostly too high, where guessing mid-gap is 25% off. Any that it didn't find in the gap (6) count as at its edge. That passed our mark. It gave no value for 2 more. The tests of the method as it's run here weren't blind: the calculation, and our rules for which values count, were refined after results on those cases had been seen, though nothing was fitted to them."}, "values": {"host_band_gap_eV": 6.23, "stable_charges": [5, 3, 2, 1, 0, -1], "transition_levels": [{"charges": "+5/+3", "above_valence_band_eV": 4.04, "below_conduction_band_eV": 2.19}, {"charges": "+3/+2", "above_valence_band_eV": 4.39}, {"charges": "+2/+1", "above_valence_band_eV": 4.72, "below_conduction_band_eV": 1.51}, {"charges": "+1/0", "above_valence_band_eV": 5.04, "below_conduction_band_eV": 1.19}, {"charges": "0/-1", "above_valence_band_eV": 5.54, "below_conduction_band_eV": 0.69}]}}}, "formation_energy_from_the_elements_in_mid_gap": {"about": "The guest comes from its element at 0 K, and any atom that it replaces returns to its own, so no compound limits their chemical potentials. The Fermi level is in the middle of HSE06's gap, and each method has its own lowest charge there. The elements have r²SCAN's structures and magnetic orders in each method, but for weak moments and moves worth under 0.05 eV, and any change that r²SCAN found in a larger supercell is added in each. Unless it's noted otherwise, the r²SCAN and rev-vdW-DF2 values are VASP's, shifted by our DFT code's difference from it on single points in r²SCAN. The HSE06 value comes from the same code and supercells as its levels, with no dispersion forces. The rev-vdW-DF2 value comes from single points in VASP on r²SCAN's structures and spins, at each charge within 0.5 eV of the lowest in r²SCAN. HSE06's and rev-vdW-DF2's formation energies haven't been checked against measurements. HSE06's value rests on elemental Ta, and a hybrid is poorly suited to a metal with partly filled d bands. The shift of VASP's values is 0.22 eV downwards.", "r²SCAN": {"program": "VASP, shifted towards our DFT code", "charge": 5, "energy_eV": 0.73}, "HSE06": {"program": "our DFT code", "charge": 5, "energy_eV": 0.63, "by_charge_with_fermi_level_at_valence_band_top_eV": {"+5": -12.45, "+3": -5.85, "+2": -2.18, "+1": 1.75, "0": 6.02, "−1": 10.76}}, "rev-vdW-DF2": {"program": "VASP, shifted towards our DFT code", "charge": 5, "energy_eV": 1.59}, "agreement": {"on_the_sign": "they agree", "spread_eV": 0.96, "spread_as_percent_of_the_mean_size": 98}}, "explaining_quantities": {"about": "These are for the first supercell, and the charges that came out stable, except those whose energy is only an estimate. Each functional relaxes from the last one's structure, and stops once it's predicted to gain under 8 meV more (16 in r²SCAN, after its first step), so distances may be a few hundredths of an Å off its own minimum, or still the last one's. One k-point can split bonds that should be equal, by as much as 6% for a soft centre in a narrow gap, and so a splitting of that size doesn't show a real distortion. A guest's move off its site may be false too. Orbitals are Kohn–Sham ones at the supercell's one k-point, which misses the band edges, and count from that functional's own valence-band top with no correction for the cell's charge, so they aren't transition levels. The nearest atoms needn't all be bonded.", "host_band_edges_on_r²SCAN's_structure_with_the_mean_potentials_aligned": {"r²SCAN": {"valence_band_top_eV": 0.0, "conduction_band_bottom_eV": 4.24}, "HSE06": {"valence_band_top_eV": -0.69, "conduction_band_bottom_eV": 4.59}}, "host_static_permittivity_in_r²SCAN_principal_values": [26.0, 26.0, 26.7], "r²SCAN": {"moments_and_shares": "within VASP's atomic spheres", "by_charge": {"+5": {"nearest_atoms_Å": {"O": [1.98, 1.99, 2.0, 2.01, 2.02, 2.02]}, "largest_move_of_a_host_atom_Å": 0.75, "the_cell's_moment_μB": 0, "highest_filled_orbital": {"eV": -0.06, "percent_on_the_guest": 0}, "lowest_empty_orbital": {"eV": 3.63, "percent_on_the_guest": 37}}, "+3": {"nearest_atoms_Å": {"O": [2.18, 2.19, 2.19, 2.2, 2.21, 2.21, 2.22]}, "largest_move_of_a_host_atom_Å": 0.51, "the_cell's_moment_μB": 2, "moment_on_the_guest_μB": 1.01, "highest_filled_orbital": {"eV": 2.21, "percent_on_the_guest": 56}, "lowest_empty_orbital": {"eV": 3.43, "percent_on_the_guest": 40}}, "+2": {"is_settled": false, "nearest_atoms_Å": {"O": [2.22, 2.22, 2.22, 2.22, 2.22, 2.22]}, "largest_move_of_a_host_atom_Å": 0.32, "the_cell's_moment_μB": 3, "moment_on_the_guest_μB": 1.56, "highest_filled_orbital": {"eV": 2.39, "percent_on_the_guest": 64}, "lowest_empty_orbital": {"eV": 3.52, "percent_on_the_guest": 39}}, "+1": {"nearest_atoms_Å": {"O": [2.24, 2.24, 2.24, 2.27, 2.28, 2.28, 2.28]}, "largest_move_of_a_host_atom_Å": 0.42, "the_cell's_moment_μB": 0, "highest_filled_orbital": {"eV": 2.95, "percent_on_the_guest": 52}, "lowest_empty_orbital": {"eV": 4.26, "percent_on_the_guest": 5}}, "0": {"nearest_atoms_Å": {"O": [2.27, 2.27, 2.27, 2.27, 2.27, 2.27]}, "largest_move_of_a_host_atom_Å": 0.29, "the_cell's_moment_μB": 1, "moment_on_the_guest_μB": 0.52, "highest_filled_orbital": {"eV": 3.15, "percent_on_the_guest": 50}, "lowest_empty_orbital": {"eV": 4.04, "percent_on_the_guest": 30}}, "-1": {"nearest_atoms_Å": {"O": [2.29, 2.29, 2.29, 2.29, 2.29, 2.29]}, "largest_move_of_a_host_atom_Å": 0.36, "the_cell's_moment_μB": 0, "highest_filled_orbital": {"eV": 3.43, "percent_on_the_guest": 47}, "lowest_empty_orbital": {"eV": 4.38, "percent_on_the_guest": 5}}}}, "HSE06": {"moments_and_shares": "Hirshfeld's and Voronoi's, in our DFT code", "by_charge": {"+5": {"nearest_atoms_Å": {"O": [1.98, 1.98, 1.99, 2.0, 2.01, 2.02]}, "largest_move_of_a_host_atom_Å": 0.74, "the_cell's_moment_μB": 0, "highest_filled_orbital": {"eV": -0.07, "percent_on_the_guest": 0}, "lowest_empty_orbital": {"eV": 4.71, "percent_on_the_guest": 19}}, "+3": {"nearest_atoms_Å": {"O": [2.18, 2.18, 2.19, 2.2, 2.2, 2.2, 2.21]}, "largest_move_of_a_host_atom_Å": 0.5, "the_cell's_moment_μB": 2, "moment_on_the_guest_μB": 1.06, "highest_filled_orbital": {"eV": 2.66, "percent_on_the_guest": 44}, "lowest_empty_orbital": {"eV": 4.48, "percent_on_the_guest": 24}}, "+2": {"nearest_atoms_Å": {"O": [2.21, 2.22, 2.22, 2.22, 2.22, 2.22]}, "largest_move_of_a_host_atom_Å": 0.32, "the_cell's_moment_μB": 3, "moment_on_the_guest_μB": 1.71, "highest_filled_orbital": {"eV": 2.81, "percent_on_the_guest": 55}, "lowest_empty_orbital": {"eV": 4.59, "percent_on_the_guest": 23}}, "+1": {"nearest_atoms_Å": {"O": [2.24, 2.24, 2.25, 2.27, 2.27, 2.27, 2.29]}, "largest_move_of_a_host_atom_Å": 0.46, "the_cell's_moment_μB": 0, "highest_filled_orbital": {"eV": 3.45, "percent_on_the_guest": 40}, "lowest_empty_orbital": {"eV": 5.3, "percent_on_the_guest": 3}}, "0": {"nearest_atoms_Å": {"O": [2.26, 2.26, 2.26, 2.26, 2.26, 2.26]}, "largest_move_of_a_host_atom_Å": 0.3, "the_cell's_moment_μB": 1, "moment_on_the_guest_μB": 0.61, "highest_filled_orbital": {"eV": 3.72, "percent_on_the_guest": 38}, "lowest_empty_orbital": {"eV": 5.15, "percent_on_the_guest": 18}}, "-1": {"nearest_atoms_Å": {"O": [2.28, 2.28, 2.29, 2.28, 2.29, 2.29]}, "largest_move_of_a_host_atom_Å": 0.38, "the_cell's_moment_μB": 0, "highest_filled_orbital": {"eV": 4.01, "percent_on_the_guest": 42}, "lowest_empty_orbital": {"eV": 5.42, "percent_on_the_guest": 3}}}}, "DD-RSH-CAM": {"moments_and_shares": "Hirshfeld's and Voronoi's, in our DFT code", "by_charge": {"+5": {"nearest_atoms_Å": {"O": [1.97, 1.98, 1.98, 1.99, 2.0, 2.01]}, "largest_move_of_a_host_atom_Å": 0.74, "the_cell's_moment_μB": 0, "highest_filled_orbital": {"eV": -0.08, "percent_on_the_guest": 0}, "lowest_empty_orbital": {"eV": 5.8, "percent_on_the_guest": 15}}, "+3": {"nearest_atoms_Å": {"O": [2.17, 2.18, 2.18, 2.19, 2.19, 2.2, 2.2]}, "largest_move_of_a_host_atom_Å": 0.49, "the_cell's_moment_μB": 2, "moment_on_the_guest_μB": 1.1, "highest_filled_orbital": {"eV": 2.9, "percent_on_the_guest": 46}, "lowest_empty_orbital": {"eV": 5.56, "percent_on_the_guest": 21}}, "+2": {"nearest_atoms_Å": {"O": [2.21, 2.21, 2.21, 2.21, 2.21, 2.21]}, "largest_move_of_a_host_atom_Å": 0.32, "the_cell's_moment_μB": 3, "moment_on_the_guest_μB": 1.76, "highest_filled_orbital": {"eV": 3.04, "percent_on_the_guest": 57}, "lowest_empty_orbital": {"eV": 5.67, "percent_on_the_guest": 20}}, "+1": {"nearest_atoms_Å": {"O": [2.24, 2.24, 2.25, 2.27, 2.27, 2.27, 2.27]}, "largest_move_of_a_host_atom_Å": 0.48, "the_cell's_moment_μB": 0, "highest_filled_orbital": {"eV": 3.81, "percent_on_the_guest": 41}, "lowest_empty_orbital": {"eV": 6.33, "percent_on_the_guest": 2}}, "0": {"nearest_atoms_Å": {"O": [2.26, 2.26, 2.26, 2.26, 2.26, 2.26]}, "largest_move_of_a_host_atom_Å": 0.3, "the_cell's_moment_μB": 1, "moment_on_the_guest_μB": 0.65, "highest_filled_orbital": {"eV": 4.12, "percent_on_the_guest": 38}, "lowest_empty_orbital": {"eV": 6.24, "percent_on_the_guest": 13}}, "-1": {"nearest_atoms_Å": {"O": [2.28, 2.28, 2.28, 2.28, 2.29, 2.29]}, "largest_move_of_a_host_atom_Å": 0.39, "the_cell's_moment_μB": 0, "highest_filled_orbital": {"eV": 4.41, "percent_on_the_guest": 43}, "lowest_empty_orbital": {"eV": 6.46, "percent_on_the_guest": 3}}}}}, "structure": {"host": {"relaxed_in": "r²SCAN", "relaxed_by": "our DFT code", "cell": {"a": 3.935, "c": 6.127}, "sites": [["La", "2d", "1/3", "2/3", 0.2462], ["O", "1a", 0, 0, 0], ["O", "2d", "1/3", "2/3", 0.6461]], "starting_structure": "a calculated one from the Materials Project"}, "defect_in_r²SCAN": {"supercell_vectors_Å": [[7.871, 0.0, -6.127], [-3.935, 6.816, -6.127], [3.935, 6.816, 6.127]], "the_16_nearest_atoms_from_the_guest_by_charge_Å": {"+5": [["O", 0.02, 1.64, 1.1], ["O", -1.43, 0.84, -1.1], ["O", 1.46, 0.82, -1.09], ["O", -1.48, -0.84, 1.06], ["O", 1.49, -0.87, 1.05], ["O", -0.01, -1.74, -1.03], ["La", -0.02, -2.48, 2.13], ["La", -2.11, -1.25, -2.17], ["La", 2.1, -1.3, -2.16], ["La", -2.09, 1.19, 2.25], ["La", 2.14, 1.14, 2.24], ["La", 0.04, 2.41, -2.26], ["O", 0.01, -0.09, 3.58], ["O", 0.01, -0.09, -3.58], ["O", 0.01, 4.29, -0.94], ["O", -3.75, 2.11, 0.95]], "+3": [["O", 0.01, -1.83, -1.19], ["O", 1.81, -1.07, 0.6], ["O", -1.83, -1.05, 0.57], ["O", -0.01, 0.04, 2.2], ["O", 0.01, 2.14, 0.54], ["O", 1.62, 0.92, -1.18], ["O", -1.63, 0.93, -1.18], ["La", -2.18, 1.29, 1.44], ["La", 2.2, 1.26, 1.45], ["La", -0.03, -2.52, 1.49], ["La", 0.0, 2.36, -2.21], ["La", -2.04, -1.16, -2.24], ["La", 2.03, -1.16, -2.25], ["O", 0.0, 0.02, -3.75], ["La", 3.84, -2.2, 1.0], ["La", -3.83, -2.23, 0.99]], "+2, not settled": [["O", 1.77, -1.02, 0.89], ["O", 0.0, 2.04, 0.89], ["O", -1.76, -1.02, 0.9], ["O", 1.76, 1.02, -0.9], ["O", -1.77, 1.02, -0.89], ["O", 0.0, -2.04, -0.89], ["La", -2.09, -1.2, -1.84], ["La", 0.0, 2.42, -1.83], ["La", 2.09, 1.2, 1.84], ["La", 2.09, -1.21, -1.84], ["La", -2.09, 1.21, 1.84], ["La", 0.0, -2.42, 1.84], ["O", 0.0, -0.01, -3.35], ["O", 0.0, 0.0, 3.35], ["O", 3.9, 2.27, 0.9], ["O", -3.9, -2.27, -0.9]], "+1": [["O", 1.87, 1.07, -0.62], ["O", -1.86, 1.08, -0.62], ["O", -0.01, -2.16, -0.61], ["O", 0.0, 2.0, 1.09], ["O", 1.73, -1.0, 1.08], ["O", 0.0, -0.01, -2.28], ["O", -1.75, -1.0, 1.08], ["La", 2.12, -1.24, -1.5], ["La", -2.14, -1.22, -1.5], ["La", 0.01, 2.46, -1.51], ["La", -0.01, -2.35, 2.0], ["La", -2.04, 1.18, 2.0], ["La", 2.05, 1.17, 2.01], ["O", -0.01, 0.0, 3.55], ["La", 3.84, 2.23, -1.17], ["La", 0.0, -4.45, -1.17]], "0": [["O", 1.82, -1.04, 0.87], ["O", 0.0, 2.09, 0.87], ["O", -1.82, 1.04, -0.86], ["O", 1.81, 1.05, -0.86], ["O", 0.0, -2.09, -0.87], ["O", -1.81, -1.05, 0.86], ["La", 2.07, -1.19, -1.74], ["La", 0.0, 2.38, -1.75], ["La", -2.07, 1.19, 1.75], ["La", 0.0, -2.38, 1.76], ["La", 2.06, 1.19, 1.76], ["La", -2.07, -1.19, -1.75], ["O", 0.0, 0.0, -3.35], ["O", -0.01, 0.0, 3.36], ["O", 3.93, 2.29, 0.9], ["O", 3.95, -2.27, -0.88]], "-1": [["O", -1.84, 1.07, -0.84], ["O", 1.84, -1.06, 0.84], ["O", -1.84, -1.06, 0.84], ["O", 1.85, 1.07, -0.84], ["O", 0.0, -2.13, -0.84], ["O", 0.0, 2.13, 0.84], ["La", -2.03, -1.17, -1.75], ["La", -2.01, 1.16, 1.77], ["La", 2.03, -1.17, -1.75], ["La", 0.0, -2.33, 1.77], ["La", 0.01, 2.35, -1.75], ["La", 2.02, 1.17, 1.77], ["O", 0.01, 0.0, -3.41], ["O", 0.0, 0.0, 3.43], ["O", -3.93, 2.26, 0.91], ["O", -3.93, -2.28, -0.88]]}}}, "notes": {"on all the methods": ["Charges from +5 to −1 were calculated, in a supercell of 60 atoms whose images lie 10.0 Å apart. There, at one mean-value k-point, away from Γ, VASP relaxed 119 defect structures with PBEsol, and then, with r²SCAN, the best at each charge that the defect held. A relaxation stops, often at its first step in the second functional, once it is predicted to gain under 4 meV more in the first or 8 meV in the second (16 after its first step), and that gain is counted. One that runs out of steps may have up to 50 meV left. The size correction (after Kumagai and Oba) uses a static permittivity of 26 to 27 by axis. Of the structures in PBEsol, 84 began from random places, at charges of +5, +4, +3, +2, +1, 0 and −1, and four of these came to no usable end. Where PBEsol left other forms near the best there, the lowest few were relaxed in r²SCAN too. Last, four in PBEsol began from the best structure of a nearby charge. That stage, with its finds carried to nearby charges, lowered the first supercell's own state by 0.34 eV at +3.", "Only its likeliest places and some random ones were calculated, so a lower one may have been missed.", "A guest that takes a host atom's site, and leaves that atom between the others, can count as this defect too, but the search often misses such forms. The values aren't compared with those of the two as separate defects, which may cost less.", "Only the nearest neighbours are listed, so longer bonds may be left out.", "Every value leaves out spin–orbit coupling, which in r²SCAN hardly changes the host's gap. It is strong in the 5d shell of Ta, so any level or spin that involves that shell is less sure.", "The host was relaxed with its symmetry kept. On a coarser k-mesh that both codes took, VASP's gap with the supercell's PAW files differs from our DFT code's in HSE06 by +0.012 eV (+0.2%), and in DD-RSH-CAM by +0.013 eV (+0.2%).", "DD-RSH-CAM's share of exact exchange comes from the electronic permittivity in r²SCAN, and wasn't made self-consistent. Fitted to the screening in the random-phase approximation on r²SCAN's bands, its inverse range is 1.44 Å⁻¹.", "The search can still miss a lower structure. In 91 settled defects of a random sample, twelve further random starting structures at each charge that they held lowered the least energy at some Fermi level by over 0.1 eV in 11, in r²SCAN's first supercell. The median of those falls was 0.4 eV (17% of the gap), and the largest 1.9 eV. Counting unstable charges too, 27 of 424 states fell by over 0.1 eV. This record's values include no such further random structures.", "At a charge of +3, the stage with random starts replaced the search's earlier state, for a gain of under 0.5 eV. That earlier state didn't go on to any larger supercell or hybrid, where it could be the lower. ", "To scale any error here, 0.1 eV is 1.9% of this crystal's gap in HSE06. The tests and other runs of ours that the methods' notes cite mostly used earlier builds of the programs."], "on r²SCAN": ["Aligned by the mean electrostatic potential, HSE06's valence-band top lies 0.69 eV below r²SCAN's, and its conduction-band bottom 0.35 eV above r²SCAN's, whose gap is 4.24 eV with the supercell's settings. Unless it is said below, a deep level stays put while those edges move, so its depth changes by that edge's shift.", "With r²SCAN, VASP also relaxed the states that are stable or nearly so in a larger supercell, of 120 atoms whose images lie 13.6 Å apart, and corrected them likewise. That changed their energies by +0.34 eV at +5, +0.20 eV at +4, +0.01 eV at +3, +0.07 eV at +2, +0.11 eV at +1, +0.15 eV at 0 and +0.15 eV at −1. The results include those changes, while the structures and the relaxation that follows a capture are the first cell's. Any other charge takes the change of the nearest one that was repeated. Counting from the valence-band top, the first cell alone gave (+5/+3) at 3.40 eV; (+3/+2) at 3.57 eV; (+2/+1) at 3.76 eV; (+1/0) at 4.11 eV; (0/−1) at 4.59 eV. A still larger cell might move (+5/+3) and the formation energy by up to as much again, either way.", "The level (+5/+3) takes more than one electron at once (negative U), and there the charge +4 lies 0.24 eV higher.", "At a charge of +3, with two unpaired electrons and 63% of the atoms' spin on one Ta, it has 7 O at 2.18 to 2.22 Å. At a charge of +2, with three unpaired electrons and 71% of the atoms' spin on one Ta, it has 6 O at 2.22 Å. At a charge of +1, it has 7 O at 2.24 to 2.28 Å. At a charge of +5, it has 6 O at 1.98 to 2.02 Å, and 6 La atoms have moved 0.6 to 0.7 Å away from it. At a charge of 0, with one unpaired electron and 70% of the atoms' spin on one Ta, it has 6 O at 2.27 Å.", "At a charge of +3 the defect can capture a hole from the valence-band top, which frees 3.00 eV. Its luminescence isn't settled, since in one parabola the forces would account for under half of the relaxation within the cell (as where a bond forms or breaks, or more rarely where one k-point sets the two states' unlike orientations apart in energy). The atoms then move, by 13.5 amu^½ Å in mass-weighted distance. Any error in HSE06's gap passes into these energies. This capture is at the level (+4/+3), 3.00 eV above the valence-band top and 2.28 eV below the conduction-band bottom. That isn't among the levels above, since the state at a charge of +4 misses being stable by 0.24 eV where it comes nearest. In that state, with one unpaired electron and 64% of the atoms' spin on one Ta, it has 6 O at 2.00 to 2.10 Å.", "Where Ta has a partly filled d or f shell, its levels are less sure, since r²SCAN misplaces such a shell. The spin isn't settled, since in the first supercell, with one unpaired electron the charge of +2 lies only about 0.08 eV higher than with three. Much of the conduction-band bottom lies on La, whose 4f levels r²SCAN misplaces, so the defect's levels are less sure than usual. At a charge of +5 the correction for the cell's size is 2.4 eV. It takes the charge as a point, and hasn't been tested here at so high a charge, so what rests on that state is less sure than usual.", "With the Fermi level less than 2.50 eV above the valence-band top its energy is below zero, so it would form until it had pushed the Fermi level back.", "The size correction reaches 2.4 eV in the first supercell, so the energy at a charge of +5 and +4 is less sure. The charge +2 is stable by only 0.09 eV, which is within this method's error, so it may not be stable at all. Its structure at a charge of −1 isn't described here, and may differ by bonds that are broken or made. HSE06 often makes so wide a gap too narrow, by a few tenths of an eV or, in the widest, by over 2 eV, so levels may lie further from one edge or both than is given, and one just inside the true gap may be missed. The edges' error also passes into the formation energies of charged states, and of those with a shallow or localised carrier.", "The chemical potentials rest on energies at 0 K in r²SCAN, by our DFT code, of the elements, the host and any competing phases, each relaxed within its symmetry and searched for lower magnetic states in small cells. Those phases were picked from lists of known and predicted crystals by earlier calculations and learned potentials' estimates, so one may have been missed. Unmeasured cells that seem to be only the host with a little of the guest weren't counted."], "on HSE06": ["Our DFT code then relaxed the perfect cell and nine of the defect's structures in HSE06, on the same lattice. The perfect cell's atoms moved by up to 0.01 Å, which gained 0.01 eV, and the defect's structures were given the same moves beforehand. The valence-band top and the gap of 5.23 eV are HSE06's by our DFT code for the crystal's own cell, whose atoms were relaxed likewise, but on a k-mesh and with its symmetry kept. That narrowed the gap by 0.05 eV.", "At each structure's end our DFT code searched for a lower electronic state, with the net spin free. The atoms were held in that search, so it can miss a state that is lower only once they have moved. For the states that count it found none more than 0.03 eV lower.", "With r²SCAN, VASP also relaxed the states that are stable or nearly so in a larger supercell, of 120 atoms whose images lie 13.6 Å apart, and corrected them likewise. That changed their energies by +0.34 eV at +5, +0.20 eV at +4, +0.01 eV at +3, +0.07 eV at +2, +0.11 eV at +1, +0.15 eV at 0 and +0.15 eV at −1. HSE06 wasn't run in that cell, and its energies at those charges are given the same changes. A still larger cell might move a level by up to as much again, either way. Any other charge takes the change of the nearest one that was repeated.", "As the Fermi level rises through the gap, the defect's charge goes from +5 to +3, then +2, then +1, then 0, then −1. (+5/+3) lies 3.30 eV above the valence-band top and 1.93 eV below the conduction-band bottom. It takes more than one electron at once (negative U), and there the charge +4 lies 0.20 eV higher. (+3/+2) lies 3.67 eV above the valence-band top and 1.56 eV below the conduction-band bottom. (+2/+1) lies 3.92 eV above the valence-band top and 1.31 eV below the conduction-band bottom. (+1/0) lies 4.28 eV above the valence-band top and 0.95 eV below the conduction-band bottom. (0/−1) lies 4.73 eV above the valence-band top and 0.50 eV below the conduction-band bottom.", "Counting from the valence-band top, the study from r²SCAN's energies, in HSE06's gap of 5.28 eV on r²SCAN's structure, has (+5/+3) at 3.24 eV; (+3/+2) at 3.62 eV; (+2/+1) at 3.80 eV; (+1/0) at 4.15 eV; (0/−1) at 4.59 eV.", "At a charge of +3, with two unpaired electrons and 53% of the atoms' spin on one Ta, it has 7 O at 2.18 to 2.21 Å. At a charge of +2, with three unpaired electrons and 57% of the atoms' spin on one Ta, it has 6 O at 2.22 Å. At a charge of +5, it has 6 O at 1.98 to 2.02 Å, and 6 La atoms have moved 0.6 to 0.7 Å away from it. At a charge of +1, it has 7 O at 2.24 to 2.29 Å. At a charge of 0, with one unpaired electron and 60% of the atoms' spin on one Ta, it has 6 O at 2.26 Å.", "The defect's own relaxation in HSE06 gained 0.02 eV at +5, 0.03 eV at +4, 0.01 eV at +3, 0.01 eV at +2, 0.02 eV at +1, 0.01 eV at 0 and 0.01 eV at −1.", "The following capture's numbers are only for information, and aren't settled, since one of its two states isn't counted as stable. At a charge of +3 the defect can capture a hole from the valence-band top, which frees 3.11 eV. Its luminescence isn't settled, since in one parabola the forces would account for under half of the relaxation within the cell (as where a bond forms or breaks, or more rarely where one k-point sets the two states' unlike orientations apart in energy), so these numbers are only for information. Of that relaxation, 0.34 eV is the correction for the cell's size, mostly for the ions' polarisation beyond it. The motion and its forces are only those within the cell. Any error in HSE06's gap passes into these energies. So this capture's relaxation probably includes a step from one well to another, which one pair of parabolas doesn't describe, and no phonon energy, Huang–Rhys factor, barrier or width is given. This capture is at the level (+4/+3), 3.11 eV above the valence-band top and 2.13 eV below the conduction-band bottom. That isn't among the levels above, since the state at a charge of +4 misses being stable by 0.20 eV where it comes nearest. In that state, with one unpaired electron and 52% of the atoms' spin on one Ta, it has 6 O at 1.99 to 2.11 Å.", "Where Ta has a partly filled d or f shell, its levels are less sure, since its starting structures and spins come from semilocal functionals, and a hybrid too can misplace such a shell. Much of the conduction-band bottom lies on La, whose 4f levels r²SCAN misplaces, so the defect's levels are less sure than usual. At a charge of +5 the correction for the cell's size is 1.7 eV. It takes the charge as a point, and hasn't been tested here at so high a charge, so what rests on that state is less sure than usual.", "HSE06 often makes so wide a gap too narrow, by a few tenths of an eV or, in the widest, by over 2 eV, so levels may lie further from one edge or both than is given, and one just inside the true gap may be missed."], "on DD-RSH-CAM": ["Our DFT code then relaxed the perfect cell and nine of the defect's structures in DD-RSH-CAM, on the same lattice. The perfect cell's atoms moved by up to 0.01 Å, which gained 0.03 eV, and the defect's structures were given the same moves beforehand. The valence-band top and the gap of 6.23 eV are DD-RSH-CAM's by our DFT code for the crystal's own cell, whose atoms were relaxed likewise, but on a k-mesh and with its symmetry kept. That narrowed the gap by 0.07 eV. DD-RSH-CAM's share of exact exchange falls from 100% at short range to 22% at long range, which is the inverse of the crystal's electronic permittivity, and is half way between at 0.3 Å.", "At each structure's end our DFT code searched for a lower electronic state, with the net spin free. The atoms were held in that search, so it can miss a state that is lower only once they have moved. For the states that count it found none more than 0.03 eV lower.", "With r²SCAN, VASP also relaxed the states that are stable or nearly so in a larger supercell, of 120 atoms whose images lie 13.6 Å apart, and corrected them likewise. That changed their energies by +0.34 eV at +5, +0.20 eV at +4, +0.01 eV at +3, +0.07 eV at +2, +0.11 eV at +1, +0.15 eV at 0 and +0.15 eV at −1. DD-RSH-CAM wasn't run in that cell, and its energies at those charges are given the same changes. A still larger cell might move a level by up to as much again, either way. Any other charge takes the change of the nearest one that was repeated.", "As the Fermi level rises through the gap, the defect's charge goes from +5 to +3, then +2, then +1, then 0, then −1. (+5/+3) lies 4.04 eV above the valence-band top and 2.19 eV below the conduction-band bottom.", "Counting from the valence-band top, the study from r²SCAN's energies, in HSE06's gap of 5.3 eV, has (+5/+3) at 3.24 eV; (+3/+2) at 3.62 eV; (+2/+1) at 3.80 eV; (+1/0) at 4.15 eV; (0/−1) at 4.59 eV. That puts (+5/+3) 2.05 eV, (+3/+2) 1.66 eV, (+2/+1) 1.49 eV, (+1/0) 1.14 eV and (0/−1) 0.70 eV below HSE06's conduction-band bottom.", "At a charge of +3, with two unpaired electrons and 55% of the atoms' spin on one Ta, it has 7 O at 2.17 to 2.20 Å. At a charge of +2, with three unpaired electrons and 59% of the atoms' spin on one Ta, it has 6 O at 2.21 Å. At a charge of +5, it has 6 O at 1.97 to 2.01 Å, and 6 La atoms have moved 0.6 to 0.7 Å away from it. At a charge of +1, it has 7 O at 2.24 to 2.27 Å. At a charge of 0, with one unpaired electron and 62% of the atoms' spin on one Ta, it has 6 O at 2.26 Å.", "The defect's own relaxation in DD-RSH-CAM gained 0.05 eV at +5, 0.04 eV at +4, 0.03 eV at +3, 0.02 eV at +2, 0.03 eV at +1, 0.01 eV at 0 and 0.02 eV at −1.", "The following capture's numbers are only for information, and aren't settled, since one of its two states isn't counted as stable. At a charge of +3 the defect can capture a hole from the valence-band top, which frees 3.86 eV. Its luminescence isn't settled, since in one parabola the forces would account for under half of the relaxation within the cell (as where a bond forms or breaks, or more rarely where one k-point sets the two states' unlike orientations apart in energy), so these numbers are only for information. Of that relaxation, 0.36 eV is the correction for the cell's size, mostly for the ions' polarisation beyond it. The motion and its forces are only those within the cell. Any error in DD-RSH-CAM's gap passes into these energies. So this capture's relaxation probably includes a step from one well to another, which one pair of parabolas doesn't describe, and no phonon energy, Huang–Rhys factor, barrier or width is given. This capture is at the level (+4/+3), 3.86 eV above the valence-band top and 2.37 eV below the conduction-band bottom. That isn't among the levels above, since the state at a charge of +4 misses being stable by 0.18 eV where it comes nearest. In that state, with one unpaired electron and 56% of the atoms' spin on one Ta, it has 6 O at 1.98 to 2.11 Å.", "Where Ta has a partly filled d or f shell, its levels are less sure, since its starting structures and spins come from semilocal functionals, and a hybrid too can misplace such a shell. Much of the conduction-band bottom lies on La, whose 4f levels r²SCAN misplaces, so the defect's levels are less sure than usual. At a charge of +5 the correction for the cell's size is 1.7 eV. It takes the charge as a point, and hasn't been tested here at so high a charge, so what rests on that state is less sure than usual.", "In our tests on oxides of Zn, Cd or main-group metals, DD-RSH-CAM's gap was usually wider than the measured one, in nine of them by 0.7 eV on average. So this gap may be too wide, and levels may lie nearer one edge or both than is given."]}, "run_times": ["HSE06 single point, with a search for lower states, in our DFT code, 2 runs (60 to 61 atoms): 315 to 2,850 s each on 8 vCPUs (AMD EPYC, Intel Xeon).", "HSE06 relaxation, with a search for lower states, in our DFT code, 11 runs (60 to 61 atoms): 194 to 1,880 s each on 8 vCPUs (AMD EPYC, Intel Xeon).", "HSE06 band edges of the host in our DFT code (5 atoms): 12 s on 16 vCPUs (AMD EPYC).", "HSE06 relaxation of the host's own cell in our DFT code (5 atoms): 23 s on 8 vCPUs (AMD EPYC).", "HSE06 band edges of the host in our DFT code (5 atoms): 26 s on 8 vCPUs (AMD EPYC).", "DD-RSH-CAM single point, with a search for lower states, in our DFT code, 2 runs (60 to 61 atoms): 382 to 4,798 s each on 8 vCPUs (AMD EPYC, Intel Xeon).", "DD-RSH-CAM relaxation, with a search for lower states, in our DFT code, 11 runs (60 to 61 atoms): 399 to 4,894 s each on 8 vCPUs (AMD EPYC, Intel Xeon).", "DD-RSH-CAM band edges of the host in our DFT code (5 atoms): 14 s on 16 vCPUs (AMD EPYC).", "DD-RSH-CAM relaxation of the host's own cell in our DFT code (5 atoms): 40 s on 8 vCPUs (Intel Xeon).", "DD-RSH-CAM band edges of the host in our DFT code (5 atoms): 98 s on 8 vCPUs (Intel Xeon).", "HSE06 single point of a reference in our DFT code (1 atoms): 27 s on 8 vCPUs (AMD EPYC).", "r²SCAN single point, with a search for lower states, in our DFT code, 7 runs (60 to 61 atoms): 45 to 358 s each on 8 vCPUs (AMD EPYC, Intel Xeon).", "r²SCAN single point of a reference in our DFT code (1 atoms): 4 s on 8 vCPUs (AMD EPYC).", "G₀W₀ of the host in our DFT code (5 atoms): 14 s on 16 vCPUs (AMD EPYC).", "G₀W₀ of a doped supercell in our DFT code (61 atoms): 591 s on 16 vCPUs (Intel Xeon)."]}